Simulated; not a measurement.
{"formula": "Ni12PtSb3", "space_group": "P4/mmm", "property": "relaxed structure and formation energy", "method": {"name": "r²SCAN", "program": "dft", "known_error": "On magnetic metals in our tests, it missed measured formation enthalpies by 0.08 eV per atom and volumes by 2% on average. Its competing phases and elements may have used any of our builds. Put on one zero, their energies agreed within 0.13 meV per atom in nine of ten, but about one magnetic run in fifty ended in another state."}, "notes": ["A learned potential took the relaxation's first steps, and DFT finished it. No distortion of lower symmetry was looked for, except any that an order of spins or orbitals brings, so the crystal may be unstable against one.", "The values with spin–orbit coupling rest on a further run, with no atom moved and the spins started along c. All the others leave it out.", "The hull is built from a list of measured and predicted phases of these elements, in the same method. Most of those were relaxed by a learned potential and then loosely by DFT, which in a few left the potential's cell as it was.", "In our tests the cohesive energies of 22 transition metals missed by 0.4 eV per atom on average, and a compound carries its elements' errors in proportion.", "The states at the Fermi level are averaged over about 0.1 eV.", "A label such as Ni1 counts that element's sites, in the structure's order.", "The formation energy is relative to ferromagnetic fcc Ni, fcc Pt and rhombohedral Sb.", "Our list of phases has no other structure of this formula, so none was compared.", "r²SCAN can give a metal moments that are too large, or that the real one lacks, and can choose the wrong order."], "caution": "Some of these results are doubtful; see the notes after them.", "structure": {"cell": {"a": 3.674, "c": 14.695}, "sites": [["Ni", "1a", 0, 0, 0], ["Ni", "1b", 0, 0, 0.5], ["Ni", "2g", 0, 0, 0.2519], ["Ni", "4i", 0, 0.5, 0.1214], ["Ni", "4i", 0, 0.5, 0.3745], ["Pt", "1c", 0.5, 0.5, 0], ["Sb", "1d", 0.5, 0.5, 0.5], ["Sb", "2h", 0.5, 0.5, 0.2448]], "relaxed_in": "r²SCAN", "before_relaxation": {"source": "a calculated one from the Alexandria database", "space_group": "P4/mmm", "cell": {"a": 3.711, "c": 14.849}, "sites": [["Ni", "1a", 0, 0, 0], ["Ni", "1b", 0, 0, 0.5], ["Ni", "2g", 0, 0, 0.2513], ["Ni", "4i", 0, 0.5, 0.1219], ["Ni", "4i", 0, 0.5, 0.374], ["Pt", "1c", 0.5, 0.5, 0], ["Sb", "1d", 0.5, 0.5, 0.5], ["Sb", "2h", 0.5, 0.5, 0.2439]]}}, "values": {"formation_energy_eV_per_atom": -0.076, "energy_above_hull_meV_per_atom": 55, "cohesive_energy_eV_per_atom": 4.4, "band_gap_eV": 0.0, "states_at_fermi_level_per_eV_per_atom": 0.86, "unenhanced_sommerfeld_coefficient_mJ_per_K2_per_mol_of_atoms": 2.02, "density_g_per_cm3": 10.59, "volume_Å3_per_atom": 12.4, "magnetic_order": "ferromagnetic", "kind_of_order_is_decided_in_this_method": false, "net_moment_μB_per_formula_unit": 2.0, "formation_energy_with_spin_orbit_eV_per_atom": -0.074, "band_gap_with_spin_orbit_eV": 0.0, "states_at_fermi_level_with_spin_orbit_per_eV_per_atom": 0.88, "dimensions_of_bonding": 3, "is_polar": false, "nearest_neighbours_Å": {"Ni–Ni": 2.56, "Ni–Pt": 2.56, "Ni–Sb": 2.58}, "neighbours": {"Ni1": "8 Ni at 2.56 Å and 4 Pt at 2.60 Å [cuboctahedron]", "Ni2 and Ni3": "4 Sb at 2.60 Å and 8 Ni at 2.57 to 2.66 Å [cuboctahedron]", "Ni4": "8 Ni (2 at 2.56, 4 at 2.60 and 2 at 2.66 Å), 2 Pt at 2.56 Å and 2 Sb at 2.58 Å [cuboctahedron]", "Ni5": "8 Ni (2 at 2.57 and 6 at 2.60 Å) and 4 Sb (2 at 2.60 and 2 at 2.65 Å) [cuboctahedron]", "Pt": "12 Ni (8 at 2.56 and 4 at 2.60 Å) [cuboctahedron]", "Sb1 and Sb2": "12 Ni at 2.58 to 2.65 Å [cuboctahedron]"}, "shortest_distances_of_other_pairs_Å": {"Pt–Sb": 3.6, "Pt–Pt": 3.67, "Sb–Sb": 3.67}, "lowest_mixture_of_other_formulas": [{"formula": "Ni", "share_of_atoms": 0.688}, {"formula": "PtSb2", "space_group": "Pa-3", "share_of_atoms": 0.188, "formation_energy_eV_per_atom": -0.53, "structure_is_from": "the Materials Project"}, {"formula": "NiSb", "space_group": "P6_3/mmc", "share_of_atoms": 0.125, "formation_energy_eV_per_atom": -0.255, "structure_is_from": "the Materials Project"}], "energy_above_that_mixture_meV_per_atom": 55}, "notes_on_the_results": {"notes": ["Another state ties with parallel spins, which are shown by convention.", "The relaxed crystal is itself among the listed phases, one from Alexandria.", "The magnetic order is undecided, since the lowest states are too close to rank with confidence."]}, "run_times": {"relaxation_and_ground_state": ["The learned potential PET-OMat, first guess at the structure, which DFT may not use (16 atoms): 10 s on 4 vCPUs (Intel Xeon).", "r²SCAN single point, 2 runs (16 atoms): 14 s (50 k-points, spin-polarised) and 36 s (256 k-points, light settings) on 4 vCPUs.", "r²SCAN single point, 15 runs (spin-polarised): from 12 s (16 atoms, 256 k-points, light settings) to 2.8 min (32 atoms, 784 k-points) on 16 vCPUs, summing to 15 min.", "r²SCAN relaxation, 3 runs (spin-polarised): from 19 s (16 atoms, 196 k-points, 5 steps) to 2.3 min (32 atoms, 784 k-points, 4 steps) on 16 vCPUs, summing to 3.9 min.", "r²SCAN single point, 4 runs (32 atoms, 128 k-points, spin-polarised, light settings): 2.2 to 4.3 min each on 16 vCPUs, summing to 14 min.", "r²SCAN single point with band energies (16 atoms, 1,568 k-points, bands at 123 k-points, spin-polarised): 84 s on 16 vCPUs (Intel Xeon).", "r²SCAN single point with density of states (16 atoms, 98 k-points, 784-point k-mesh for the density of states, spin-polarised): 16 s on 16 vCPUs (AMD EPYC).", "r²SCAN+SOC single point with density of states (16 atoms, 98 k-points, 784-point k-mesh for the density of states): 68 s on 16 vCPUs (AMD EPYC).", "Together these used 9.7 vCPU-hours."]}}